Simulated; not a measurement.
{"material": "amorphous Ta₀.₇Zr₀.₃O₂.₃₅ on SiGe", "family": "amorphous insulators on silicon, germanium and other cubic channels", "design": {"channel": "SiGe", "host": "Ta", "guest": "Zr", "share": 0.3, "nitrogen": 0}, "what": "one cell of amorphous Ta₀.₇Zr₀.₃O₂.₃₅", "formula": "Ta20Zr9O68", "method": "Quenched from the melt with the learned potential PET-MAD, which also gave the vibrations, and relaxed with its cell in r²SCAN (our DFT code). The gap with vibrations is from one snapshot, so its difference from the gap at rest is noisy. A gap is at Γ. It passes over one filled level for every 20 anions, and up to as many empty ones that are spread over fewer than ten atoms. The optical permittivity is from r²SCAN in VASP.", "check_against_measurements": {"summary": "This method failed its check, against internal photoemission from one group on 12 channels and photoemission from seven groups on silicon. Between channels, a change in the insulator's conduction edge over the channel's valence edge was 0.68 eV off (root mean square), where 0.5 was allowed and predicting no change gives 0.70. A change of insulator was 0.69 eV off for electrons, against 0.64, and 0.87 for holes, against 0.92. Without silica, both were about twice as far off as predicting no change. Against internal photoemission, the conduction edges of insulators other than silica lay 0.5 eV too low on silicon, on average, and 0.5 eV too high on germanium. Barriers for holes were 0.7 eV too high on average, and Al₂O₃'s and HfO₂'s on silicon 0.9 to 2.3 eV too high. Nine of the alloy channels weren't compared, SiGe among them. The channel's gap, which the barrier for electrons subtracts, is unchecked, as are the density, the permittivity and the bonds.", "properties": {}}, "caveats": ["By our own rule, a cell is partly crystallised if its cations' strongest Bragg peak is over half a perfect crystal's. Glassy ones have 0.15 to 0.4 of it, and some lie between.", "The hybrid's gaps of these glasses can miss those of real films by about 2 eV either way. Silica's is 9.9 eV against a measured 8.9 (Afanas'ev and Stesmans, 2000)."], "quench_ps": 13.8, "partly_crystallised": false, "density_g_cm3": 6.52, "optical_permittivity_zz": 4.112, "gap_ev": {"r2scan": 3.886, "hse06": 4.963, "dielectric_dependent_pbe0": 5.668, "dielectric_dependent_pbe0_with_vibrations": 5.611}, "cations": {"Ta": {"anions_around": 5.8, "median_bond_angstrom": 1.974}, "Zr": {"anions_around": 6.444, "median_bond_angstrom": 2.136}}, "largest_force_left_ev_angstrom": 0.023, "structure_from_learned_potential": {"lattice_angstrom": [[11.259, 0.0, 0.0], [0.0, 11.259, 0.0], [0.0, 0.0, 11.259]], "sites_fractional": [["O", 0.6843, 0.8409, 0.693], ["Zr", 0.2923, 0.4976, 0.9697], ["O", 0.3127, 0.0381, 0.2444], ["O", 0.1111, 0.3754, 0.6054], ["Ta", 0.5177, 0.3992, 0.808], ["O", 0.3846, 0.7827, 0.372], ["O", 0.4887, 0.3045, 0.4228], ["Zr", 0.4, 0.6576, 0.2144], ["O", 0.0663, 0.5407, 0.2402], ["O", 0.0445, 0.3298, 0.321], ["Ta", 0.4282, 0.7589, 0.8656], ["O", 0.3228, 0.559, 0.5636], ["O", 0.8567, 0.0489, 0.1701], ["O", 0.1998, 0.9425, 0.4483], ["O", 0.4732, 0.5604, 0.3678], ["Ta", 0.4637, 0.2259, 0.5931], ["Ta", 0.5743, 0.4625, 0.4607], ["Ta", 0.1617, 0.4078, 0.2195], ["O", 0.759, 0.619, 0.0473], ["Ta", 0.6547, 0.7673, 0.0522], ["O", 0.9369, 0.9683, 0.38], ["O", 0.4307, 0.1259, 0.9659], ["O", 0.3009, 0.5025, 0.172], ["Ta", 0.4068, 0.1941, 0.3027], ["O", 0.3659, 0.1072, 0.6844], ["O", 0.6846, 0.1816, 0.0464], ["O", 0.9252, 0.3056, 0.7737], ["O", 0.148, 0.3813, 0.0575], ["O", 0.8133, 0.6655, 0.5931], ["O", 0.0999, 0.8819, 0.2265], ["O", 0.6141, 0.3781, 0.9548], ["O", 0.8105, 0.8257, 0.9887], ["Ta", 0.8046, 0.921, 0.2645], ["O", 0.8765, 0.7757, 0.2356], ["O", 0.8087, 0.649, 0.8156], ["O", 0.9457, 0.4961, 0.4711], ["O", 0.3632, 0.8384, 0.1615], ["O", 0.4045, 0.3592, 0.9592], ["O", 0.9494, 0.5261, 0.9225], ["O", 0.0171, 0.8162, 0.6013], ["Ta", 0.4012, 0.9861, 0.0839], ["Ta", 0.6752, 0.6792, 0.7099], ["Ta", 0.2419, 0.4686, 0.6762], ["O", 0.5203, 0.2422, 0.7678], ["O", 0.7037, 0.9329, 0.3994], ["O", 0.489, 0.3136, 0.1906], ["O", 0.2714, 0.2813, 0.2814], ["O", 0.8445, 0.0022, 0.6018], ["Ta", 0.2494, 0.8826, 0.2987], ["Zr", 0.7636, 0.4942, 0.9285], ["O", 0.1355, 0.1986, 0.7981], ["O", 0.0187, 0.7943, 0.8444], ["O", 0.1006, 0.607, 0.6553], ["O", 0.0749, 0.1063, 0.5738], ["O", 0.4907, 0.8927, 0.5535], ["O", 0.3845, 0.9065, 0.8081], ["O", 0.9897, 0.1993, 0.0279], ["Zr", 0.6623, 0.967, 0.5654], ["Ta", 0.0346, 0.245, 0.6635], ["O", 0.217, 0.7059, 0.2631], ["O", 0.542, 0.3908, 0.6145], ["O", 0.8288, 0.2812, 0.2544], ["Ta", 0.8947, 0.3533, 0.3993], ["O", 0.6509, 0.5025, 0.7759], ["O", 0.389, 0.1175, 0.4601], ["O", 0.4888, 0.7034, 0.7141], ["O", 0.0131, 0.7095, 0.4048], ["Ta", 0.8425, 0.2051, 0.1072], ["O", 0.5995, 0.609, 0.5525], ["O", 0.3254, 0.3288, 0.6402], ["O", 0.2581, 0.992, 0.9994], ["O", 0.8437, 0.3567, 0.0117], ["O", 0.6023, 0.7105, 0.8918], ["O", 0.0314, 0.6956, 0.0673], ["Zr", 0.4293, 0.7013, 0.5268], ["O", 0.6714, 0.8955, 0.1635], ["Ta", 0.9202, 0.7097, 0.9409], ["O", 0.9051, 0.2566, 0.5277], ["Zr", 0.3276, 0.9627, 0.5795], ["O", 0.5696, 0.6811, 0.1669], ["O", 0.5059, 0.8723, 0.9996], ["O", 0.1683, 0.4494, 0.8399], ["O", 0.1849, 0.9596, 0.7223], ["Zr", 0.0136, 0.3518, 0.9261], ["Ta", 0.5276, 0.2452, 0.0453], ["Zr", 0.2694, 0.0691, 0.8356], ["Ta", 0.9869, 0.9689, 0.5332], ["O", 0.4995, 0.1041, 0.1754], ["Ta", 0.9698, 0.6438, 0.5482], ["O", 0.3818, 0.5004, 0.7918], ["O", 0.2865, 0.7861, 0.6015], ["O", 0.7249, 0.4242, 0.4104], ["O", 0.2677, 0.6921, 0.8412], ["Ta", 0.0452, 0.7154, 0.2336], ["O", 0.3922, 0.6436, 0.0135], ["Zr", 0.1565, 0.7778, 0.7308], ["O", 0.6021, 0.1318, 0.579]]}, "structure_after_r2scan": {"lattice_angstrom": [[11.087, 0.19, 0.182], [0.19, 11.28, 0.003], [0.182, 0.003, 11.263]], "sites_fractional": [["O", 0.6708, 0.8416, 0.7074], ["Zr", 0.2973, 0.4902, 0.97], ["O", 0.3122, 0.043, 0.2404], ["O", 0.1023, 0.384, 0.615], ["Ta", 0.5318, 0.3884, 0.8046], ["O", 0.3803, 0.7921, 0.3678], ["O", 0.4854, 0.3056, 0.4264], ["Zr", 0.3995, 0.6619, 0.2151], ["O", 0.0606, 0.5454, 0.2427], ["O", 0.0498, 0.3384, 0.3334], ["Ta", 0.4177, 0.7439, 0.8708], ["O", 0.335, 0.56, 0.5726], ["O", 0.8631, 0.0457, 0.1823], ["O", 0.1857, 0.9507, 0.4409], ["O", 0.469, 0.5682, 0.3699], ["Ta", 0.4581, 0.2246, 0.5938], ["Ta", 0.5673, 0.4638, 0.4623], ["Ta", 0.1654, 0.4136, 0.2237], ["O", 0.7617, 0.6115, 0.0287], ["Ta", 0.6537, 0.7636, 0.0422], ["O", 0.9319, 0.9569, 0.3896], ["O", 0.4832, 0.1164, 0.9698], ["O", 0.3044, 0.5045, 0.1762], ["Ta", 0.4128, 0.1968, 0.3037], ["O", 0.3559, 0.0966, 0.688], ["O", 0.7095, 0.1775, 0.0575], ["O", 0.9085, 0.3311, 0.7862], ["O", 0.1524, 0.3844, 0.0626], ["O", 0.8069, 0.6879, 0.5835], ["O", 0.0942, 0.8862, 0.2179], ["O", 0.6396, 0.3566, 0.9387], ["O", 0.8084, 0.8207, 0.9821], ["Ta", 0.7958, 0.9186, 0.2657], ["O", 0.871, 0.7703, 0.2413], ["O", 0.8185, 0.643, 0.803], ["O", 0.9383, 0.5082, 0.4762], ["O", 0.3611, 0.8451, 0.1515], ["O", 0.4249, 0.3594, 0.9696], ["O", 0.965, 0.5229, 0.9193], ["O", 0.0199, 0.8178, 0.6079], ["Ta", 0.4089, 0.9966, 0.0794], ["Ta", 0.6745, 0.678, 0.7092], ["Ta", 0.2404, 0.4746, 0.6815], ["O", 0.5074, 0.2341, 0.7636], ["O", 0.6951, 0.9323, 0.4022], ["O", 0.5036, 0.3112, 0.1984], ["O", 0.2742, 0.2825, 0.2789], ["O", 0.8428, 0.0012, 0.6081], ["Ta", 0.2441, 0.89, 0.2883], ["Zr", 0.7841, 0.479, 0.91], ["O", 0.1088, 0.2005, 0.7985], ["O", 0.0223, 0.7926, 0.8477], ["O", 0.1036, 0.6082, 0.6564], ["O", 0.0562, 0.1255, 0.5687], ["O", 0.4871, 0.8915, 0.5541], ["O", 0.3161, 0.8756, 0.8298], ["O", 0.0122, 0.1882, 0.0335], ["Zr", 0.6647, 0.9625, 0.5735], ["Ta", 0.0096, 0.2623, 0.6605], ["O", 0.2171, 0.7108, 0.2584], ["O", 0.5492, 0.3816, 0.6151], ["O", 0.8396, 0.2802, 0.2645], ["Ta", 0.8918, 0.3677, 0.4028], ["O", 0.6593, 0.4995, 0.7689], ["O", 0.3857, 0.1187, 0.4608], ["O", 0.4809, 0.7049, 0.7151], ["O", 0.0216, 0.7134, 0.4071], ["Ta", 0.8631, 0.2034, 0.1185], ["O", 0.5984, 0.6067, 0.554], ["O", 0.3173, 0.3289, 0.6313], ["O", 0.2704, 0.0379, 0.9978], ["O", 0.8627, 0.3566, 0.0263], ["O", 0.5971, 0.6991, 0.8891], ["O", 0.0315, 0.6951, 0.0666], ["Zr", 0.4307, 0.7074, 0.5229], ["O", 0.6692, 0.8922, 0.1595], ["Ta", 0.9232, 0.6986, 0.9387], ["O", 0.8818, 0.2797, 0.5393], ["Zr", 0.3201, 0.9682, 0.5635], ["O", 0.5706, 0.6799, 0.162], ["O", 0.5023, 0.869, 0.9836], ["O", 0.1793, 0.4298, 0.8444], ["O", 0.163, 0.9664, 0.6989], ["Zr", 0.0292, 0.3371, 0.9292], ["Ta", 0.5508, 0.242, 0.0502], ["Zr", 0.2379, 0.0639, 0.8217], ["Ta", 0.9926, 0.9722, 0.5356], ["O", 0.5076, 0.101, 0.182], ["Ta", 0.9706, 0.6557, 0.5511], ["O", 0.3908, 0.4835, 0.7923], ["O", 0.2814, 0.7919, 0.5915], ["O", 0.719, 0.4347, 0.3996], ["O", 0.2635, 0.6557, 0.8324], ["Ta", 0.0425, 0.719, 0.2319], ["O", 0.3879, 0.6411, 0.0126], ["Zr", 0.1642, 0.7781, 0.7346], ["O", 0.5994, 0.1257, 0.5764]]}, "run_times": ["r²SCAN and HSE06 on the channel's crystal in our DFT code (8 atoms): 40 s on 16 vCPUs (AMD EPYC).", "melt, quench and vibrations of the glass with PET-MAD, 6 runs (97 atoms): 1,960 to 2,048 s each on 4 vCPUs (AMD EPYC).", "r²SCAN relaxation of the glass in our DFT code, 6 runs (97 atoms): 258 to 1,275 s each on 16 vCPUs (AMD EPYC, Intel Xeon).", "levels of the glass in our DFT code, once with HSE06 and twice with dielectric-dependent PBE0, 6 runs (97 atoms): 197 to 772 s each on 16 vCPUs (AMD EPYC, Intel Xeon).", "melt and quench of the insulator on the channel with PET-MAD, 10 runs (218 atoms): 694 to 1,165 s each on 16 vCPUs (AMD EPYC, Intel Xeon).", "r²SCAN relaxation of the stack in our DFT code, 10 runs (218 atoms): 186 to 633 s each on 16 vCPUs (AMD EPYC, Intel Xeon)."]}